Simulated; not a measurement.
{"step": "SiH3I* → SiH2I* + H*", "face": "C54-TiSi₂(131)", "about": "Part of a network of reactions for the thermal atomic layer deposition of TiSi2 on itself. The slab was cut from the crystal at rev-vdW-DF2's lattice (a = 4.805, b = 8.267, c = 8.541 Å), and is 7.5 Å thick, with its lowest 50% of atoms held and Si and Ti outermost. In rev-vdW-DF2 its surface energy is 10% above that of the lowest face that was tried, (111), at chemical potentials midway between those of the film's equilibria with its two neighbouring solids. In rev-vdW-DF2's tests of this slab with Cl, CO and an adatom, a finer k-mesh than the energies' moved an energy of adsorption by up to 0.01 eV (0.8%), a wider cell (where the site was the same) by 0.008 eV (0.5%), and more held layers by 0.01 eV (0.7%), where the percentages are of those energies' mean size. By rev-vdW-DF2's static energies this ending would take up more Si even at the film's Si-poor limit, so a lone fragment here binds to a face that would probably be partly covered. The film is taken to be this form of the crystal, though it may grow in another, or be amorphous.", "method": "Plane-wave PAW DFT in our DFT code. rev-vdW-DF2 made the structures and vibrations, from starts that learned potentials proposed, and r²SCAN+rVV10, optB88-vdW and RPBE are single points on those structures. optB88-vdW is close kin to rev-vdW-DF2, so their agreement shows little, and RPBE has no dispersion, so it binds large fragments too weakly. A star marks what is adsorbed. Each fragment is alone in its cell on a clean face, where a film that grows is crowded and rough. Energies are electronic, with no zero-point energy unless they say so. The slab is Ti24Si48, with its lowest 36 atoms held, in a cell of 1.11 nm² by 25 Å, with a dipole correction. Its k-mesh is 2×2 shifted for structures and 3×3 shifted for energies, which are extrapolated from a Gaussian smearing of 0.2 eV. Each energy had a search for lower electronic states. rev-vdW-DF2's also tested for a magnet, and the other methods have spin only where it found one. Wavenumbers are with the slab held still, so by the reduced mass the stretch of a bond to one of its atoms is too low, by up to about half where that atom is much the lighter. Reactants and products are each at their lowest found, and apart, from runs that aren't among those timed here. For a metal complex that any cycle doses, a whole silane, H2, O2, O3 and N2O, that is only among the forms in which it lands from the gas. Free molecules and solids were relaxed in rev-vdW-DF2 too, in cells and meshes of their own, and each method has one cutoff for them and the slab. Atoms count as bonded within 1.22 times the sum of their covalent radii plus 0.1 Å, and hollows of different stacking aren't told apart.", "search": "The learned potential PET-MAD began 18 scans and 40 guesses with the bonds half made, and refined the lowest, which it also tried at 24 other places. Another learned potential climbed from 32 copies of the lowest tops. DFT tried 1 of the lowest paths, and a lower one may exist. Moves between sites and conformers are taken to be faster than the step. One calculator jumped between all these structures, which is the likely cause of any warning on its trajectory's energy.", "known_errors": ["Against 15 barriers of small molecules on Ru, Rh, Ir and NiAl, derived from measurements (three are those of functionals that match molecular beams, one of them RPBE), the mean absolute error was 0.41 eV (46% of the mean size) in rev-vdW-DF2, 0.50 (55%) in r²SCAN+rVV10, 0.35 (39%) in optB88-vdW and 0.16 (18%) in RPBE. On average rev-vdW-DF2 put the 7 from the gas 0.56 eV (77%) too low, the 5 splittings on the surface 0.29 eV (31%) too low and the 3 recombinations 0.28 eV (22%) too high. In rev-vdW-DF2, 29 differences between them of over 0.2 eV (0.87 on average) were 58% off, and 86% had the right sign. So rev-vdW-DF2 missed our pass mark (0.2 eV and 25%, with differences under 50% off and 85% right in sign). RPBE met it. Trends between faces are barely tested. No measured case had a halogen, a precursor or a large ligand, or was on Mo or a silicide.", "A random 162 steps were searched again on PET-MAD alone, about three times as hard and from another seed. In rev-vdW-DF2 its top was over 0.1 eV lower (about 14% of a typical barrier) in 24, and that much higher in 11. Only 10 of the lower ones were converged saddles that lead to the products, and those were at most 0.5 eV lower.", "As a test of the program alone, VASP made r²SCAN+rVV10 single points on the same structures for 1099 steps of smaller fragments without spin. Its barriers differed from our DFT code's by a mean 0.004 eV (0.6% of their mean size), and by at most 0.03."], "outcome": "The top is a saddle that was converged on DFT's forces, with a negative curvature along its mode. DFT relaxations from its two sides gave the structures before and after it. Those could stop at 0.05 eV/Å, so either may be a shelf and no true minimum.", "top_above_the_reactants_eV": {"rev-vdW-DF2": 0.02, "r²SCAN+rVV10": 0.01, "optB88-vdW": 0.04, "RPBE": 0.01, "range": "0.03 eV, of values near zero (0.03 eV without RPBE)"}, "top_above_the_free_molecule_eV": {"rev-vdW-DF2": -1.74, "r²SCAN+rVV10": -1.77, "optB88-vdW": -1.66, "RPBE": -0.78, "range": "0.99 eV, 67% of their mean size (0.11 eV without RPBE)", "signs": "agree"}, "reaction_energy_eV": {"rev-vdW-DF2": -0.46, "r²SCAN+rVV10": -0.42, "optB88-vdW": -0.44, "RPBE": -0.38, "range": "0.08 eV, 19% of their mean size (0.04 eV without RPBE)", "signs": "agree"}, "rates": {"about": "By transition-state theory, at kT/h over the highest in free energy of the top and the two sides, with no tunnelling, diffusion or count of equivalent paths. Where two fragments meet, a constant is per site, and is to be multiplied by both coverages. The adsorbate's atoms vibrate harmonically on a rigid slab, with imaginary modes and those under 50 cm⁻¹ raised to that, which understates the entropy of what is loosely bound.", "°C": [200, 300, 400], "forward": {"rev-vdW-DF2_zero_point_change_to_the_top_eV": -0.07, "rev-vdW-DF2_prefactor_over_the_top_at_300_°C_per_s": "4.7e+12", "log10_rate_constant_per_s": {"rev-vdW-DF2": [13.0, 13.1, 13.1], "r²SCAN+rVV10": [13.0, 13.1, 13.1], "optB88-vdW": [13.0, 13.0, 13.0], "RPBE": [13.0, 13.1, 13.1], "range": [0.0, 0.1, 0.1], "range_without_RPBE": [0.0, 0.1, 0.1]}}, "backward": {"rev-vdW-DF2_zero_point_change_to_the_top_eV": -0.03, "rev-vdW-DF2_prefactor_over_the_top_at_300_°C_per_s": "3.8e+12", "log10_rate_constant_per_s": {"rev-vdW-DF2": [7.5, 8.5, 9.2], "r²SCAN+rVV10": [8.0, 8.9, 9.6], "optB88-vdW": [7.7, 8.6, 9.2], "RPBE": [8.4, 9.2, 9.8], "range": [0.9, 0.7, 0.6], "range_without_RPBE": [0.5, 0.4, 0.4]}}, "from_the_gas": {"about": "Of an ideal gas that is trapped at every collision, and then either leaves or takes this step, on 15 sites a nm².", "collisions_per_site_and_s_at_10_Pa": [6400.0, 5800.0, 5400.0], "log10_chance_per_collision": {"rev-vdW-DF2": [0.0, 0.0, 0.0], "r²SCAN+rVV10": [0.0, 0.0, 0.0], "optB88-vdW": [0.0, 0.0, 0.0], "RPBE": [0.0, 0.0, 0.0], "range": [0.0, 0.0, 0.0], "range_without_RPBE": [0.0, 0.0, 0.0]}}}, "in_rev-vdW-DF2": {"apart": {"SiH3I*": "Si to 2 Ti; H to 1 Ti; I to 1 Ti", "H*": "H to 2 Ti", "SiH2I*": "Si to 2 Ti; H to 1 Ti; I to 1 Ti"}, "along_the_path": {"before": {"eV_against_the_top_on_the_structures_mesh": -0.03, "parting_Si1–H3_Å": 1.66, "bonded": "Si to 2 Ti; H to 1 Ti; I to 1 Ti"}, "top": {"eV_against_the_top_on_the_structures_mesh": 0.0, "parting_Si1–H3_Å": 1.92, "bonded": "Si to 2 Ti; H to 1 Ti; I to 1 Ti"}, "after": {"eV_against_the_top_on_the_structures_mesh": -0.1, "parting_Si1–H3_Å": 2.54, "bonded": "Si to 2 Si and 2 Ti; H to 1 Si and 1 Ti; I to 1 Ti"}}, "at_the_top": {"bonds_to_the_slab_Å": {"Si1–Ti(s)": [2.54, 3.04], "H3–Ti(s)": [1.87], "I5–Ti(s)": [2.7]}, "own_bonds_Å": {"Si1–H2": 1.5, "Si1–H4": 1.51, "Si1–I5": 2.82}, "bader_charge_e": -0.81, "bader_charges_e": {"Si1": 1.37, "H2": -0.64, "H3": -0.44, "H4": -0.66, "I5": -0.44}, "work_function_eV": {"clean": 4.38, "with_it": 4.57}, "d_band_centre_of_the_bonded_atoms_when_clean_eV": 1.09, "largest_move_of_a_slab_atom_Å": 0.27, "wavenumbers_cm-1": "138i 30 56 114 185 205 275 442 531 649 696 914 1284 2052 2100", "structure_Å": "Si1 0.00 0.00 1.89; H2 1.12 -0.08 2.89; H3 0.60 -1.58 0.99; H4 -1.23 -0.47 2.62; I5 -0.43 2.65 2.74; Ti(s) 0.41 -0.55 -0.56; Ti(s) -0.47 2.39 0.06"}}, "doubts": ["Some of these results are doubtful; see the notes after them."], "notes_on_the_results": {"doubts": ["On PET-MAD the molecule broke as it landed in 29 of 40 tries, so it probably also has a faster way to split than this one."]}, "run_times": ["a search for a fragment's poses with the learned potential PET-MAD (77 atoms): 254 s on 16 vCPUs (AMD EPYC).", "a search for a step's saddles with the learned potential PET-MAD (77 atoms): 646 s on 16 vCPUs (AMD EPYC).", "rev-vdW-DF2 search for a saddle and its ends in our DFT code, with the learned potential PET-MAD choosing the steps (77 atoms): 239 s on 16 vCPUs (AMD EPYC).", "rev-vdW-DF2 relaxation of a slab in our DFT code (72 atoms): 31 s on 16 vCPUs (AMD EPYC).", "rev-vdW-DF2 single point on a slab in our DFT code, with a search for lower electronic states, 3 runs (72 to 77 atoms): 14 to 344 s each on 16 vCPUs (AMD EPYC, Intel Xeon).", "r²SCAN+rVV10 single point on a slab in our DFT code, with a search for lower electronic states, 2 runs (72 to 77 atoms): 99 to 104 s each on 16 vCPUs (AMD EPYC).", "optB88-vdW single point on a slab in our DFT code, with a search for lower electronic states, 2 runs (72 to 77 atoms): 31 to 58 s each on 16 vCPUs (AMD EPYC, Intel Xeon).", "RPBE single point on a slab in our DFT code, with a search for lower electronic states, 2 runs (72 to 77 atoms): 24 to 40 s each on 16 vCPUs (AMD EPYC, Intel Xeon).", "searches for saddles and their ends with a learned potential, and not DFT (77 atoms): 20 s on one shared H100.", "rev-vdW-DF2 force constants of an adsorbate by finite differences in our DFT code (77 atoms): 367 s on 16 vCPUs (AMD EPYC)."]}